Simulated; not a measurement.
{"formula": "HfO2", "space_group": "Pca2_1", "property": "a dopant's or impurity's charge states, levels and formation energy", "of": {"defect": "F on O's site", "site": ["O", "4a", 0.1329, 0.4299, 0.3604]}, "series": ["Guests on O's site in HfO2 (Pca2_1)", "F on O's site in different crystals"], "results": {"r²SCAN": {"method": {"name": "r²SCAN supercell at one k-point, searched from several starting structures in PBEsol, corrected for its size, and set against HSE06's band edges, with the energies of the states that are stable or nearly so from a larger supercell of 192 atoms", "program": "VASP 6.6.1 for the supercells and the alignment of the band edges, and our DFT code for the host's permittivities, gap in HSE06 and competing phases, with our own scripts for the search, the relaxations and the size correction", "known_error": "As it's run here, 16 levels of single donors were 0.12 eV from measured ones on average, or 39% of their mean depth. It gave no value for 4 more, which may be the harder ones. The tests of the method as it's run here weren't blind: the calculation, and our rules for which values count, were refined after results on those cases had been seen, though nothing was fitted to them. With earlier builds and no larger supercell, a blind test missed our pass mark on 20 donors, whose depths were 0.15 eV from measured ones on average (75% of the mean depth). Formation energies were checked only for 8 interstitial 3d metals in Si, and were 0.43 eV (16%) from measured ones on average, and mostly too low.", "formation_energies": "They are VASP's, all lowered by 0.08 eV, which is our DFT code's difference from it on single points at a charge of +1, each with its own elements. That is because VASP's PAW files here are lighter."}, "values": {"host_band_gap_in_HSE06_eV": 6.08, "stable_charges": [1, 0, -1], "transition_levels": [{"charges": "+1/0", "rests_on": "the carrier's orbital in the distorted cell without it, which avoids self-interaction", "above_valence_band_eV": 5.41, "below_conduction_band_eV": 0.67, "kind": "electron localised at the defect"}, {"charges": "0/-1", "rests_on": "the carrier's orbital in the distorted cell without it, which avoids self-interaction", "above_valence_band_eV": 5.45, "below_conduction_band_eV": 0.63}], "formation_energy_with_fermi_level_at_valence_band_top_eV": {"+1": -4.26, "0": 1.14, "-1": 6.6}, "formation_energy_with_fermi_level_in_mid_gap_eV": -1.22, "growth_for_these_energies": {"favours_the_defect": "most", "chemical_potentials_from_elements_at_0_K_eV": {"F": -5.08, "O": -5.64}, "in_equilibrium_with": ["solid Hf₆O (structure by analogy)", "solid HfF₄ from the Materials Project"]}, "unpaired_electrons": {"+1": 0, "0": 1, "-1": 0}, "capture_of_a_carrier": {"charge_before": 0, "captures": "hole", "zero_phonon_line_eV": 5.41, "relaxation_energy_eV": 1.03, "mean_phonon_energy_meV": 60, "huang_rhys_factor": 17.2, "classical_barrier_to_nonradiative_capture_eV": 4.63, "emission_peak_if_radiative_eV": 4.38, "emission_width_at_300_K_eV": 0.65}}, "bader_charges": {"method": "Bader's partition of r²SCAN's density in our DFT code, on VASP's structures and spins, in units of e. They are usually much smaller than formal charges.", "by_the_cell's_charge": {"+1": {"guest": -0.82, "atom_that_it_replaces": -1.36, "nearest_neighbours": [{"element": "Hf", "count": 3, "mean_charge": 2.75, "in_the_perfect_crystal": 2.74}, {"element": "O", "count": 1, "mean_charge": -1.37, "in_the_perfect_crystal": -1.38}]}, "−1": {"guest": -0.82, "atom_that_it_replaces": -1.36, "nearest_neighbours": [{"element": "Hf", "count": 3, "mean_charge": 2.68, "in_the_perfect_crystal": 2.74}, {"element": "O", "count": 3, "mean_charge": -1.37, "in_the_perfect_crystal": -1.37}]}}}, "second_code": {"method": "Our DFT code repeated the stable states in r²SCAN as single points on VASP's structures and spins, with its own PAW files and its own energies of the elements. It then searched each for a lower electronic state, with the spin free and the atoms held. The structures, the band edges, any change in a larger supercell and any hydrogen-like estimate are taken from the first calculation, so those aren't checked. For a localised carrier only the closed shell at its structure was repeated, since its energy is taken from that.", "levels_above_valence_band": {"(+1/0)": {"VASP_eV": 5.41, "dft_eV": 5.41, "difference_as_percent_of_the_gap": 0.0}, "(0/−1)": {"VASP_eV": 5.45, "dft_eV": 5.47, "difference_as_percent_of_the_gap": 0.4}}, "formation_energy_from_the_elements_in_mid_gap": {"VASP_eV": -0.59, "dft_eV": -0.66, "difference_as_percent": -13.1}, "search_by_charge": {"+1": "It found no state more than 0.05 eV lower.", "−1": "It found no state more than 0.05 eV lower."}}}, "HSE06": {"method": {"name": "HSE06 supercell at one k-point, with the atoms relaxed from where r²SCAN left them after a search in PBEsol, and corrected for its size, with r²SCAN's changes of energy in a larger supercell of 192 atoms", "program": "Our DFT code, after the semilocal runs in VASP 6.6.1, with our own scripts for the search, the relaxations and the size correction", "known_error": "As it's run here, 19 levels of single donors were 0.10 eV from measured ones on average, or 32% of their mean depth. It gave no value for 1 more, which may be the harder ones. The tests of the method as it's run here weren't blind: the calculation, and our rules for which values count, were refined after results on those cases had been seen, though nothing was fitted to them. With an earlier build of VASP, no larger supercell and the atoms held, a blind test missed our pass mark on 20 donors, whose depths were 0.13 eV from measured ones on average (59% of the mean depth)."}, "values": {"host_band_gap_eV": 6.09, "stable_charges": [1, -1], "further_charges_may_be_stable": true, "transition_levels": [{"charges": "+1/-1", "above_valence_band_eV": 5.54, "below_conduction_band_eV": 0.55}]}}, "DD-RSH-CAM": {"method": {"name": "DD-RSH-CAM supercell at one k-point, with the atoms relaxed from where r²SCAN left them after a search in PBEsol, and corrected for its size, with r²SCAN's changes of energy in a larger supercell of 192 atoms", "program": "Our DFT code, after the semilocal runs in VASP 6.6.1, with our own scripts for the search, the relaxations and the size correction", "known_error": "As it's run here, 20 levels of single donors were 0.15 eV from measured ones on average, or 50% of their mean depth, and mostly too deep. The tests of the method as it's run here weren't blind: the calculation, and our rules for which values count, were refined after results on those cases had been seen, though nothing was fitted to them. With an earlier build of VASP, no larger supercell and the atoms held, a blind test missed our pass mark on 17 donors, whose depths were 0.19 eV from measured ones on average (79% of the mean depth)."}, "values": {"host_band_gap_eV": 7.12, "stable_charges": [1, -1], "transition_levels": [{"charges": "+1/-1", "above_valence_band_eV": 6.25, "below_conduction_band_eV": 0.88}]}}}, "agreement": "The functionals r²SCAN, HSE06 and DD-RSH-CAM agree that this defect can turn positive (a donor level) or negative (an acceptor level), but not on its charges: in r²SCAN it is stable at a charge of +1, 0 and −1; in HSE06 and DD-RSH-CAM at +1 and −1. A level counts here however deep it is, and needn't dope the crystal. Further charges may be stable in HSE06. The one level that can be compared is (+1/−1): HSE06 and DD-RSH-CAM put it 91% and 88% of the way up their gaps, and differ by 3% of the gap. These results aren't independent: the hybrids start from r²SCAN's structures and spins, or from each other's, and try no other charge, and r²SCAN takes HSE06's band edges.", "formation_energy_from_the_elements_in_mid_gap": {"about": "The guest comes from its element at 0 K, and any atom that it replaces returns to its own, so no compound limits their chemical potentials. The Fermi level is in the middle of HSE06's gap, and each method has its own lowest charge there. The elements have r²SCAN's structures and magnetic orders in each method, but for weak moments and moves worth under 0.05 eV, and any change that r²SCAN found in a larger supercell is added in each. Unless it's noted otherwise, the r²SCAN and rev-vdW-DF2 values are VASP's, shifted by our DFT code's difference from it on single points in r²SCAN. The HSE06 value comes from the same code and supercells as its levels, with no dispersion forces. The rev-vdW-DF2 value comes from single points in VASP on r²SCAN's structures and spins, at each charge within 0.5 eV of the lowest in r²SCAN. HSE06's and rev-vdW-DF2's formation energies haven't been checked against measurements.", "r²SCAN": {"program": "VASP, shifted towards our DFT code", "charge": 1, "energy_eV": -0.66}, "HSE06": {"program": "our DFT code", "charge": 1, "energy_eV": -0.73, "by_charge_with_fermi_level_at_valence_band_top_eV": {"+1": -3.78, "−1": 7.31}}, "rev-vdW-DF2": {"program": "VASP, shifted towards our DFT code", "charge": 1, "energy_eV": -0.44}, "agreement": {"on_the_sign": "they agree", "spread_eV": 0.29, "spread_as_percent_of_the_mean_size": 48}}, "explaining_quantities": {"about": "These are for the first supercell, and the charges that came out stable, except those whose energy is only an estimate. Each functional relaxes from the last one's structure, and stops once it's predicted to gain under 8 meV more (16 in r²SCAN, after its first step), so distances may be a few hundredths of an Å off its own minimum, or still the last one's. One k-point can split bonds that should be equal, by as much as 6% for a soft centre in a narrow gap, and so a splitting of that size doesn't show a real distortion. A guest's move off its site may be false too. Orbitals are Kohn–Sham ones at the supercell's one k-point, which misses the band edges, and count from that functional's own valence-band top with no correction for the cell's charge, so they aren't transition levels. The nearest atoms needn't all be bonded.", "host_band_edges_on_r²SCAN's_structure_with_the_mean_potentials_aligned": {"r²SCAN": {"valence_band_top_eV": 0.0, "conduction_band_bottom_eV": 4.9}, "HSE06": {"valence_band_top_eV": -0.73, "conduction_band_bottom_eV": 5.36}}, "host_static_permittivity_in_r²SCAN_principal_values": [19.2, 22.0, 23.7], "r²SCAN": {"moments_and_shares": "within VASP's atomic spheres", "nearest_atoms_of_the_replaced_atom_Å": {"Hf": [2.03, 2.13, 2.14], "O": [2.53]}, "by_charge": {"+1": {"no_atom_moved_in_this_functional": true, "nearest_atoms_Å": {"Hf": [2.14, 2.27, 2.3], "O": [2.48, 2.63]}, "guest_off_its_site_Å": 0.05, "largest_move_of_a_host_atom_Å": 0.16, "the_cell's_moment_μB": 0, "highest_filled_orbital": {"eV": -0.14, "percent_on_the_guest": 0}, "lowest_empty_orbital": {"eV": 4.94, "percent_on_the_guest": 0}}, "0": {"nearest_atoms_Å": {"Hf": [2.19, 2.26, 2.28], "O": [2.49, 2.6, 2.69]}, "guest_off_its_site_Å": 0.05, "largest_move_of_a_host_atom_Å": 0.23, "percent_of_the_trapped_carrier_on_the_guest": 0}, "-1": {"nearest_atoms_Å": {"Hf": [2.2, 2.3, 2.31], "O": [2.52, 2.64, 2.66]}, "guest_off_its_site_Å": 0.08, "largest_move_of_a_host_atom_Å": 0.65, "the_cell's_moment_μB": 0, "highest_filled_orbital": {"eV": 3.61, "percent_on_the_guest": 0}, "lowest_empty_orbital": {"eV": 4.98, "percent_on_the_guest": 0}}}}, "HSE06": {"moments_and_shares": "Hirshfeld's and Voronoi's, in our DFT code", "nearest_atoms_of_the_replaced_atom_Å": {"Hf": [2.03, 2.13, 2.14], "O": [2.52]}, "by_charge": {"+1": {"no_atom_moved_in_this_functional": true, "nearest_atoms_Å": {"Hf": [2.14, 2.27, 2.3], "O": [2.48, 2.64]}, "guest_off_its_site_Å": 0.05, "largest_move_of_a_host_atom_Å": 0.16, "the_cell's_moment_μB": 0, "highest_filled_orbital": {"eV": -0.13, "percent_on_the_guest": 0}, "lowest_empty_orbital": {"eV": 6.14, "percent_on_the_guest": 1}}, "-1": {"nearest_atoms_Å": {"Hf": [2.2, 2.3, 2.32], "O": [2.52, 2.64, 2.66]}, "guest_off_its_site_Å": 0.08, "largest_move_of_a_host_atom_Å": 0.66, "the_cell's_moment_μB": 0, "highest_filled_orbital": {"eV": 4.19, "percent_on_the_guest": 0}, "lowest_empty_orbital": {"eV": 6.16, "percent_on_the_guest": 0}}}}, "DD-RSH-CAM": {"moments_and_shares": "Hirshfeld's and Voronoi's, in our DFT code", "nearest_atoms_of_the_replaced_atom_Å": {"Hf": [2.03, 2.12, 2.14], "O": [2.52]}, "by_charge": {"+1": {"nearest_atoms_Å": {"Hf": [2.13, 2.26, 2.3], "O": [2.47, 2.63]}, "guest_off_its_site_Å": 0.05, "largest_move_of_a_host_atom_Å": 0.15, "the_cell's_moment_μB": 0, "highest_filled_orbital": {"eV": -0.12, "percent_on_the_guest": 0}, "lowest_empty_orbital": {"eV": 7.17, "percent_on_the_guest": 1}}, "-1": {"nearest_atoms_Å": {"Hf": [2.19, 2.29, 2.32], "O": [2.51, 2.64, 2.65]}, "guest_off_its_site_Å": 0.08, "largest_move_of_a_host_atom_Å": 0.66, "the_cell's_moment_μB": 0, "highest_filled_orbital": {"eV": 4.57, "percent_on_the_guest": 0}, "lowest_empty_orbital": {"eV": 7.19, "percent_on_the_guest": 1}}}}}, "structure": {"host": {"relaxed_in": "r²SCAN", "relaxed_by": "our DFT code", "cell": {"a": 5.246, "b": 5.03, "c": 5.059}, "sites": [["Hf", "4a", 0.0325, 0.2329, 0], ["O", "4a", 0.1329, 0.4299, 0.3604], ["O", "4a", 0.2322, 0.9611, 0.75]], "starting_structure": "a calculated one from the Materials Project"}, "defect_in_r²SCAN": {"supercell_vectors_Å": [[10.492, 0.0, 0.0], [5.246, -10.06, 0.0], [5.246, 0.0, -10.118]], "the_16_nearest_atoms_from_the_guest_by_charge_Å": {"+1": [["Hf", -0.91, 1.78, 0.75], ["Hf", -0.53, -1.1, -1.92], ["Hf", 1.88, -1.08, 0.75], ["O", 0.76, -2.3, -0.57], ["O", -2.55, 0.66, -0.01], ["O", 2.62, 0.63, -0.02], ["O", 0.71, 2.6, -0.55], ["O", 1.24, -0.02, 2.47], ["O", -1.85, -2.0, -0.57], ["O", 1.22, -0.05, -2.52], ["O", -1.38, 0.66, 2.5], ["O", -1.37, 0.64, -2.53], ["O", 0.55, -2.38, 1.96], ["Hf", 2.12, 1.64, -1.83], ["O", 0.53, 2.66, 1.98], ["Hf", -0.49, -1.02, 3.24]], "0": [["Hf", -1.01, 1.76, 0.82], ["Hf", -0.55, -1.09, -1.91], ["Hf", 1.86, -1.07, 0.75], ["O", 0.76, -2.3, -0.57], ["O", -2.54, 0.55, -0.14], ["O", 2.61, 0.64, -0.01], ["O", 1.23, -0.03, 2.48], ["O", 1.21, -0.05, -2.51], ["O", 0.71, 2.63, -0.58], ["O", -1.84, -2.05, -0.57], ["O", -1.38, 0.66, 2.53], ["O", -1.38, 0.63, -2.59], ["O", 0.55, -2.39, 1.95], ["Hf", 2.1, 1.65, -1.82], ["O", 0.55, 2.65, 1.98], ["Hf", -0.5, -1.04, 3.24]], "-1": [["Hf", -0.89, 1.87, 0.74], ["Hf", -0.57, -1.14, -1.91], ["Hf", 1.88, -1.13, 0.75], ["O", 0.76, -2.33, -0.58], ["O", -2.55, 0.68, -0.04], ["O", 2.59, 0.59, -0.04], ["O", 0.65, 2.62, -0.6], ["O", -1.83, -2.03, -0.54], ["O", 1.19, -0.08, -2.53], ["O", 1.26, -0.13, 2.51], ["O", -1.39, 0.62, 2.49], ["O", -1.4, 0.6, -2.55], ["O", 0.54, -2.43, 1.95], ["O", 0.64, 2.4, 2.04], ["Hf", 2.11, 1.62, -1.86], ["Hf", -0.5, -1.04, 3.22]]}}}, "notes": {"on all the methods": ["Charges from +1 to −1 were calculated, in a supercell of 96 atoms whose images lie 10.5 Å apart. There, at one mean-value k-point, away from Γ, VASP relaxed 49 defect structures with PBEsol, and then, with r²SCAN, the best at each charge that the defect held. A relaxation stops, often at its first step in the second functional, once it is predicted to gain under 4 meV more in the first or 8 meV in the second (16 after its first step), and that gain is counted. One that runs out of steps may have up to 50 meV left. The size correction (after Kumagai and Oba) uses a static permittivity of 19 to 24 by axis. Of the structures in PBEsol, 16 began from random distortions on the reported site, at charges of +1 and −1, and two of these came to no usable end. Where PBEsol left other forms near the best there, the lowest few were relaxed in r²SCAN too. That stage, with its finds carried to nearby charges, lowered the first supercell's own state by 0.06 eV at −1. Since the first supercell's size can decide between close structures, two more of them, at a charge of −1, were relaxed in r²SCAN in a larger one too. No clearly lower state came of that. Each of two sites of O had its own search through the charges. The numbers here are for the site O1, on which the defect costs least in r²SCAN, to within 0.05 eV, at a charge of 0.", "The levels on the other site are only for information, and are from r²SCAN's energies in the first supercell, counted from HSE06's valence-band top. On O2 it costs 0.40 eV more in mid-gap, and has (+1/−1) at 5.29 eV.", "Only the nearest neighbours are listed, so longer bonds may be left out.", "An element's sites are numbered in the order in which the structure lists them.", "Every value leaves out spin–orbit coupling, which in r²SCAN narrows the host's gap by 0.05 eV (1%).", "The host was relaxed with its symmetry kept. On a coarser k-mesh that both codes took, VASP's gap with the supercell's PAW files differs from our DFT code's in HSE06 by −0.092 eV (−1.5%), and in DD-RSH-CAM by −0.169 eV (−2.4%). The conduction-band bottom is set by our DFT code's gap, so depths below it from VASP's cells would change by as much against VASP's own.", "DD-RSH-CAM's share of exact exchange comes from the electronic permittivity in r²SCAN, and wasn't made self-consistent. Fitted to the screening in the random-phase approximation on r²SCAN's bands, its inverse range is 1.53 Å⁻¹.", "The search can still miss a lower structure. In 91 settled defects of a random sample, twelve further random starting structures at each charge that they held lowered the least energy at some Fermi level by over 0.1 eV in 11, in r²SCAN's first supercell. The median of those falls was 0.4 eV (17% of the gap), and the largest 1.9 eV. Counting unstable charges too, 27 of 424 states fell by over 0.1 eV. This record's values include no such further random structures.", "At a charge of −1, the stage with random starts replaced the search's earlier state, for a gain of under 0.5 eV. That earlier state may not have gone on to any larger supercell or hybrid, where it could be the lower. ", "To scale any error here, 0.1 eV is 1.6% of this crystal's gap in HSE06. The tests and other runs of ours that the methods' notes cite mostly used earlier builds of the programs."], "on r²SCAN": ["Aligned by the mean electrostatic potential, HSE06's valence-band top lies 0.73 eV below r²SCAN's, and its conduction-band bottom 0.46 eV above r²SCAN's, whose gap is 4.90 eV with the supercell's settings. Unless it is said below, a deep level stays put while those edges move, so its depth changes by that edge's shift.", "With r²SCAN, VASP also relaxed the states that are stable or nearly so in a larger supercell, of 192 atoms whose images lie 14.3 Å apart, and corrected them likewise. That changed their energies by 0.00 eV at +1, −0.03 eV at 0, 0.00 eV at 0 with the electron trapped and +0.06 eV at −1. The results include those changes, while the structures and the relaxation that follows a capture are the first cell's. Any other charge takes the change of the nearest one that was repeated without a trapped carrier. Counting from the valence-band top, the first cell alone gave (+1/−1) at 5.40 eV.", "At the level (+1/0) the electron is localised on a pair of Hf that were 3.34 Å apart. Its energy is taken from the orbital that it fills, in the distorted cell with that orbital empty, since r²SCAN would spread it out, and moves with the conduction-band bottom from r²SCAN to HSE06.", "At a charge of +1, it has 3 Hf at 2.14 to 2.30 Å and 1 O at 2.48 Å, where O had 3 Hf at 2.03 to 2.14 Å and 1 O at 2.52 Å. At a charge of −1, it has 3 Hf at 2.20 to 2.31 Å and 3 O at 2.52 to 2.66 Å, where O had 3 Hf at 2.03 to 2.14 Å and 3 O at 2.52 to 2.72 Å. At a charge of 0 the defect has the localised electron. It is shared by two Hf, which close from 3.34 to 3.18 Å and hold 40% and 23% of its orbital.", "At a charge of 0 the defect can capture a hole from the valence-band top, which frees 5.41 eV. The atoms then move, by 2.6 amu^½ Å in mass-weighted distance, and give 1.03 eV to phonons, so the emission peaks at 4.38 eV. Of that relaxation, 0.29 eV is the correction for the cell's size, mostly for the ions' polarisation beyond it. The motion and its forces are only those within the cell. By the forces that set off that motion, the phonons' mean energy is 60 meV, and so the Huang–Rhys factor is 17. That makes the band 0.59 eV wide at half its height in the cold, and 0.65 eV at 300 K. The two states' parabolas cross 4.6 eV up, which is the classical barrier to capture without light. Any error in HSE06's gap passes into these energies. Stiff modes rule the phonons' mean energy, so the Huang–Rhys factor is a lower bound. The hole is taken from its band's edge, though by this method it first traps itself in this crystal, by 0.57 eV, which would lower the zero-phonon line by as much. In our tests of an earlier version of this method in GaN, emission peaks were 0.15 to 0.9 eV too low, or 4 to 26% of its gap.", "By this method an electron also traps itself in the perfect crystal, by 0.36 eV, so no more than the rest of its depth binds it to the defect.", "F₂ and O₂ are taken as no richer than at 1000 K and 1 bar, and all else is at 0 K. With the Fermi level less than 4.26 eV above the valence-band top its energy is below zero, so it would form until it had pushed the Fermi level back.", "The charge 0 is stable by only 0.02 eV, which is within this method's error, so it may not be stable at all. HSE06 often makes so wide a gap too narrow, by a few tenths of an eV or, in the widest, by over 2 eV, so levels may lie further from one edge or both than is given, and one just inside the true gap may be missed. The edges' error also passes into the formation energies of charged states, and of those with a shallow or localised carrier.", "The chemical potentials rest on energies at 0 K in r²SCAN, by our DFT code, of the elements, the host and any competing phases, each relaxed within its symmetry and searched for lower magnetic states in small cells. Those phases were picked from lists of known and predicted crystals by earlier calculations and learned potentials' estimates, so one may have been missed. Unmeasured cells that seem to be only the host with a little of the guest weren't counted.", "The potentials depend on a compound of which our lists have no measured structure. If it isn't really so stable, the defect would usually cost less.", "Between the charges +1 and −1 this F's Bader charge changes by only 0.01 e, so the carriers that make that difference probably lie mostly on the host's atoms."], "on HSE06": ["Our DFT code then relaxed the perfect cell and four of the defect's structures in HSE06, on the same lattice. The perfect cell's atoms moved by up to 0.01 Å, which gained 0.01 eV, and the defect's structures were given the same moves beforehand. The valence-band top and the gap of 6.09 eV are HSE06's by our DFT code for the crystal's own cell, whose atoms were relaxed likewise, but on a k-mesh and with its symmetry kept. That widened the gap by 0.01 eV.", "At each structure's end our DFT code searched for a lower electronic state, with the net spin free. The atoms were held in that search, so it can miss a state that is lower only once they have moved. For the states that count it found none more than 0.03 eV lower.", "With r²SCAN, VASP also relaxed the states that are stable or nearly so in a larger supercell, of 192 atoms whose images lie 14.3 Å apart, and corrected them likewise. That changed their energies by 0.00 eV at +1, 0.00 eV at 0 and +0.06 eV at −1. HSE06 wasn't run in that cell, and its energies at those charges are given the same changes. Any other charge takes the change of the nearest one that was repeated without a trapped carrier. Where its own electron is spread and not trapped, that state takes the change of the one without it.", "As the Fermi level rises through the gap, the defect's charge goes from +1 to −1. (+1/−1) lies 5.54 eV above the valence-band top and 0.55 eV below the conduction-band bottom. It takes more than one electron at once, but there the charge 0 lies 0.09 eV higher, so near that a negative U isn't shown.", "Counting from the valence-band top, the study from r²SCAN's energies, in HSE06's gap of 6.08 eV on r²SCAN's structure, has (+1/0) at 5.41 eV; (0/−1) at 5.45 eV. That study's energy at a charge of 0 isn't plain r²SCAN's, whose self-interaction tends to spread a carrier. The trapped electron's energy is taken from its orbital, as calculated in the same structure without that carrier.", "At a charge of +1, it has 3 Hf at 2.14 to 2.30 Å and 1 O at 2.48 Å, where O had 3 Hf at 2.03 to 2.14 Å and 1 O at 2.52 Å. At a charge of −1, it has 3 Hf at 2.20 to 2.32 Å and 3 O at 2.52 to 2.66 Å, where O had 3 Hf at 2.03 to 2.14 Å and 3 O at 2.52 to 2.72 Å.", "The defect's own relaxation in HSE06 gained 0.00 eV at +1, 0.02 eV at 0 and 0.02 eV at −1. With self-interaction taken out, the study in r²SCAN traps an electron 0.67 eV from the conduction-band bottom, at a charge of 0. Methods can differ by half an eV or more on such a carrier, even on one structure.", "The following capture's numbers are only for information, and aren't settled, since one of its two states isn't counted as stable. At a charge of −1 the defect can capture a hole from the valence-band top, which frees 5.45 eV. The atoms then move, by 7.6 amu^½ Å in mass-weighted distance, and give 1.19 eV to phonons, so the emission peaks at 4.27 eV. Of that relaxation, 0.22 eV is the correction for the cell's size, mostly for the ions' polarisation beyond it. The motion and its forces are only those within the cell. By the forces that set off that motion, the phonons' mean energy is 50 meV, and so the Huang–Rhys factor is 24. That makes the band 0.57 eV wide at half its height in the cold, and 0.66 eV at 300 K. The two states' parabolas cross 3.8 eV up, which is the classical barrier to capture without light. Any error in HSE06's gap passes into these energies. This capture is at the level (0/−1), 5.45 eV above the valence-band top and 0.64 eV below the conduction-band bottom. That isn't among the levels above, since the state at a charge of 0 misses being stable by 0.09 eV where it comes nearest. In that state, with one unpaired electron and 55% of the atoms' spin on two Hf, it has 3 Hf at 2.19 to 2.28 Å and 2 O at 2.49 to 2.58 Å, where O had 3 Hf at 2.03 to 2.14 Å and 2 O at 2.52 to 2.72 Å.", "HSE06 often makes so wide a gap too narrow, by a few tenths of an eV or, in the widest, by over 2 eV, so levels may lie further from one edge or both than is given, and one just inside the true gap may be missed."], "on DD-RSH-CAM": ["Our DFT code then relaxed the perfect cell and four of the defect's structures in DD-RSH-CAM, on the same lattice. The perfect cell's atoms moved by up to 0.01 Å, which gained 0.03 eV, and the defect's structures were given the same moves beforehand. The valence-band top and the gap of 7.12 eV are DD-RSH-CAM's by our DFT code for the crystal's own cell, whose atoms were relaxed likewise, but on a k-mesh and with its symmetry kept. That widened the gap by 0.03 eV. DD-RSH-CAM's share of exact exchange falls from 100% at short range to 21% at long range, which is the inverse of the crystal's electronic permittivity, and is half way between at 0.3 Å. Where a band edge is made of d levels whose shell isn't full, DD-RSH-CAM's gap can be far too wide: by 1 to 3 eV in the monoxides from MnO to NiO (Liu et al., 2020, J. Phys.: Condens. Matter 32, 015502). In our tests it is 0.7 eV too wide in TiO₂, whose shell is empty, and in LiCoO₂, whose cobalt has no moment, it is 6.5 eV where HSE06 gives 4.2.", "At each structure's end our DFT code searched for a lower electronic state, with the net spin free. The atoms were held in that search, so it can miss a state that is lower only once they have moved. For the states that count it found none more than 0.03 eV lower.", "With r²SCAN, VASP also relaxed the states that are stable or nearly so in a larger supercell, of 192 atoms whose images lie 14.3 Å apart, and corrected them likewise. That changed their energies by 0.00 eV at +1, 0.00 eV at 0 and +0.06 eV at −1. DD-RSH-CAM wasn't run in that cell, and its energies at those charges are given the same changes. Any other charge takes the change of the nearest one that was repeated without a trapped carrier. Where its own electron is spread and not trapped, that state takes the change of the one without it.", "As the Fermi level rises through the gap, the defect's charge goes from +1 to −1. (+1/−1) lies 6.25 eV above the valence-band top and 0.88 eV below the conduction-band bottom. It takes more than one electron at once (negative U), and there the charge 0 lies 0.11 eV higher.", "Counting from the valence-band top, the study from r²SCAN's energies, in HSE06's gap of 6.1 eV, has (+1/0) at 5.41 eV; (0/−1) at 5.45 eV. That puts (+1/0) 0.67 eV and (0/−1) 0.63 eV below HSE06's conduction-band bottom. That study's energy at a charge of 0 isn't plain r²SCAN's, whose self-interaction tends to spread a carrier. The trapped electron's energy is taken from its orbital, as calculated in the same structure without that carrier.", "At a charge of +1, it has 3 Hf at 2.13 to 2.30 Å and 1 O at 2.47 Å, where O had 3 Hf at 2.03 to 2.14 Å and 1 O at 2.52 Å. At a charge of −1, it has 3 Hf at 2.19 to 2.32 Å and 3 O at 2.51 to 2.65 Å, where O had 3 Hf at 2.03 to 2.14 Å and 3 O at 2.52 to 2.71 Å.", "The defect's own relaxation in DD-RSH-CAM gained 0.00 eV at +1, 0.02 eV at 0 and 0.01 eV at −1. With self-interaction taken out, the study in r²SCAN traps an electron 0.67 eV from the conduction-band bottom, at a charge of 0. Methods can differ by half an eV or more on such a carrier, even on one structure.", "The following capture's numbers are only for information, and aren't settled, since one of its two states isn't counted as stable. At a charge of −1 the defect can capture a hole from the valence-band top, which frees 6.14 eV. The atoms then move, by 7.5 amu^½ Å in mass-weighted distance, and give 1.21 eV to phonons, so the emission peaks at 4.93 eV. Of that relaxation, 0.22 eV is the correction for the cell's size, mostly for the ions' polarisation beyond it. The motion and its forces are only those within the cell. By the forces that set off that motion, the phonons' mean energy is 53 meV, and so the Huang–Rhys factor is 23. That makes the band 0.59 eV wide at half its height in the cold, and 0.68 eV at 300 K. The two states' parabolas cross 5.0 eV up, which is the classical barrier to capture without light. Any error in DD-RSH-CAM's gap passes into these energies. This capture is at the level (0/−1), 6.14 eV above the valence-band top and 0.98 eV below the conduction-band bottom. That isn't among the levels above, since the state at a charge of 0 misses being stable by 0.11 eV where it comes nearest. In that state, with one unpaired electron and 56% of the atoms' spin on two Hf, it has 3 Hf at 2.19 to 2.28 Å and 2 O at 2.48 to 2.57 Å, where O had 3 Hf at 2.03 to 2.14 Å and 2 O at 2.52 to 2.71 Å."]}, "run_times": ["HSE06 single point, with a search for lower states, in our DFT code, 2 runs (96 atoms): 19 s each on one H200.", "HSE06 relaxation, with a search for lower states, in our DFT code, 5 runs (96 atoms): 15 to 41 s each on one H200.", "HSE06 band edges of the host in our DFT code (12 atoms): 23 s on 16 vCPUs (AMD EPYC).", "HSE06 relaxation of the host's own cell in our DFT code (12 atoms): 108 s on 8 vCPUs (Intel Xeon).", "HSE06 band edges of the host in our DFT code (12 atoms): 85 s on 8 vCPUs (Intel Xeon).", "DD-RSH-CAM single point, with a search for lower states, in our DFT code, 2 runs (96 atoms): 31 to 39 s each on one H200.", "DD-RSH-CAM relaxation, with a search for lower states, in our DFT code, 5 runs (96 atoms): 25 to 61 s each on one H200.", "DD-RSH-CAM band edges of the host in our DFT code (12 atoms): 36 s on 16 vCPUs (AMD EPYC).", "DD-RSH-CAM relaxation of the host's own cell in our DFT code (12 atoms): 129 s on 8 vCPUs (AMD EPYC).", "DD-RSH-CAM band edges of the host in our DFT code (12 atoms): 186 s on 8 vCPUs (Intel Xeon).", "HSE06 single point of a reference in our DFT code, 2 runs (2 atoms): 5 to 10 s each on 8 vCPUs (AMD EPYC).", "r²SCAN single point, with a search for lower states, in our DFT code, 4 runs (96 atoms): 79 to 231 s each on 8 vCPUs (AMD EPYC).", "r²SCAN single point of a reference in our DFT code, 2 runs (2 atoms): 5 to 12 s each on 8 vCPUs (AMD EPYC)."]}